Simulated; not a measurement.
{"formula": "MgAu5Te", "space_group": "P4/mmm", "property": "Bader charges", "method": {"name": "r²SCAN, with Bader's analysis of the density", "program": "our DFT code", "known_error": "In our tests on over 100 crystals, our DFT code's and VASP's mean charges of an element differed by 0.01 e in the median, and by about 0.3 e at most, in perchlorates, where our DFT code's match a calculation with all the electrons."}, "notes": ["Sites are numbered by element in the order of the structure's list, and are given only where an element's atoms differ by 0.05 e or more.", "A Bader charge is not an oxidation state: in a salt it's usually smaller, and in an alloy it also counts how the atoms share the space.", "Our own script averages the atoms' charges, and gives any maximum of the density on a bond between two like atoms of a non-metal or metalloid to those atoms.", "Electrons between the atoms, as in an electride, count as an atom's unless the density has a maximum there.", "The values leave out spin–orbit coupling."], "structure": {"cell": {"a": 4.088, "c": 8.377}, "sites": [["Mg", "1a", 0, 0, 0], ["Au", "1c", 0.5, 0.5, 0], ["Au", "4i", 0, 0.5, 0.243], ["Te", "1d", 0.5, 0.5, 0.5]], "relaxed_in": "r²SCAN", "starting_structure": "a calculated one from the Alexandria database"}, "values": {"mean_charges_e": {"Mg": 1.66, "Au": -0.37, "Te": 0.17}, "charges_of_unlike_sites_e": {"Au1": -0.48, "Au2": -0.34}, "mean_basin_volumes_Å3": {"Mg": 5.5, "Au": 21.5, "Te": 27.0}}, "ground_state": {"method": "r²SCAN", "program": "our DFT code", "energy_above_hull_meV_per_atom": 130, "magnetic_order": "none"}, "run_times": {"this_property": ["Our DFT code, r²SCAN single point with Bader charges (7 atoms, 576 k-points): 25 s on 4 vCPUs (AMD EPYC)."]}}